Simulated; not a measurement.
{"material": "KTaO₃/Ba₀.₅Sr₀.₅Sn₀.₅Ti₀.₅O₃ on KTaO₃(001)", "family": "junctions of perovskite oxides", "design": {"substrate": "KTaO3", "face": "001", "first": "KTaO3", "second": "Ba0.5Sr0.5Sn0.5Ti0.5O3"}, "junction": "KTaO₃/Ba₀.₅Sr₀.₅Sn₀.₅Ti₀.₅O₃ on KTaO₃(001)", "structure": "perovskite", "substrate": "KTaO₃", "face": "(001)", "method": {"program": "dft", "version": "0.2.0 for most permittivities and relaxations of superlattices", "settings": "PAW at 520 eV. Each layer is relaxed in r²SCAN as a strained bulk crystal. Its band edges are those of a dielectric-dependent hybrid, which is PBE0 with its share of exact exchange set once to the inverse of the layer's electronic permittivity in r²SCAN. r²SCAN adds the shifts from a finer k-mesh and from spin–orbit coupling. The potentials at the atoms of an r²SCAN superlattice line up the two layers, whose middles are held while the interfaces relax, and the barriers are the mean of its two interfaces'."}, "check_against_measurements": {"summary": "The barrier for holes was compared with five measured junctions (Schafranek et al., 2011; Treske et al., 2015; Baniecki et al., 2017; Kim et al., 2019; Hoffmann et al., 2026), which are too few for a verdict. Two of the five are photoemission values that their authors think 0.3 and 0.4 eV too small, and two more junctions were left out since laboratories disagree. Its mean error was 0.58 eV in a value, more than the measured values' mean size of 0.34 eV, and 0.43 eV in a change between two junctions, which beats predicting no change (0.73 eV) only through one of the five. Two barriers calculated as 1.1 eV were measured as 0.16 and 0.30 eV, and one calculated as −0.54 eV as 0.15 eV. HSE06, which hadn't been chosen beforehand, did better on the same five, with 0.37 eV in a value and 0.16 eV in a change. The barrier for electrons did worse than predicting no change, with a mean error of 1.2 eV on six junctions, whose values were derived from valence offsets and gaps, or from tunnelling fits that their authors call underestimates (Kim et al., 2017 and 2019; Cho et al., 2021). Alloys and the gaps are unchecked.", "properties": {"barrier for holes": {"bar": "missed, with too few cases, an error in a change of 0.43 eV, against a bar of 0.35 and 0.73 for predicting no change, and an error in a value of 0.58 eV, against a bar of 0.17", "least_change_taken_as_resolved": "0.75 eV"}}, "failed": {"barrier for electrons": "an error in a change of 0.83 eV, against a bar of 0.13 and 0.27 for predicting no change"}}, "warnings": "An alloy is one small ordered cell, the interfaces are undoped, and the atoms don't vibrate. Whether a layer could be grown, or would relax its strain, separate or take another structure, is untested. Each bulk layer keeps a centre of inversion, so a ferroelectric is calculated unpolarised. The superlattice's free planes can polarise. In five junctions with a titanate, barring their moves in the plane changed the r²SCAN line-up by up to 0.05 eV. Relaxed in the DFT code's r²SCAN, eleven alloys' lattice constants lay from 0.1% below to 0.8% above the interpolated ones, so an alloy's strains can be out by that much. Two B cations in equal amounts are in rock-salt order, whose gap may be far from a random alloy's. The layers share an AO plane at one interface and a BO₂ plane at the other, and the barriers are the mean of the two. Those planes leave no charge even where the cations' valences differ, so any electron gas is left out.", "definitions": "The barrier for electrons is the second layer's conduction edge less the first's, and that for holes is the first's valence edge less the second's. Of the four methods, the last is the result, and the only one that the check against measurements speaks of. The substrate only sets the lattice in the plane. Strain is positive under tension, against a lattice that in an alloy is interpolated linearly between calculated ones.", "barriers_from_the_first_layer_into_the_second_eV": {"r²SCAN": {"electrons": 0.972, "holes": -0.109}, "HSE06": {"electrons": 1.225, "holes": -0.04}, "dielectric-dependent hybrid": {"electrons": 1.229, "holes": 0.013}, "that hybrid with spin–orbit coupling": {"electrons": 1.375, "holes": 0.012}}, "calculated_alignment": "between straddling and staggered, as one barrier is under 0.1 eV", "layers": [{"material": "KTaO₃", "is_an_ordered_model_of_an_alloy": false, "strains_along_the_cell_vectors_in_the_plane_percent": [0.0, 0.0], "principal_strains_in_the_plane_percent": [0.0, 0.0], "strain_along_the_growth_percent": -0.0, "mean_bonds_A": {"Ta–O": 1.995}, "mean_B_O_B_angles_degrees": {"in the plane": 180.0, "across the plane": 180.0}, "electronic_permittivity_r2scan": 4.91, "share_of_exact_exchange": 0.204, "orbitals_of_the_edges_r2scan": {"valence": {"O 2p": 1.0}, "conduction": {"Ta 5d": 1.0}}, "gap_eV": {"r²SCAN": 2.626, "HSE06": 3.579, "dielectric-dependent hybrid": 3.922, "that hybrid with spin–orbit coupling": 3.775}, "structure_before_relaxing_A": {"symbols": ["O", "O", "O", "O", "O", "O", "O", "O", "O", "O", "O", "O", "Ta", "Ta", "Ta", "Ta", "K", "K", "K", "K"], "cell": [[5.643, 0.0, 0.0], [0.0, 5.643, 0.0], [0.0, 0.0, 7.98]], "positions": [[1.269675, 1.551825, -0.19951], [4.091175, 1.269675, 0.19951], [1.551825, 4.373325, -0.19951], [4.373325, 4.091175, 0.19951], [0.282136, 0.0, 1.995], [2.539364, 2.8215, 1.995], [1.269675, 1.551825, 4.18951], [4.091175, 1.269675, 3.79049], [1.551825, 4.373325, 4.18951], [4.373325, 4.091175, 3.79049], [-0.282136, 0.0, 5.985], [3.103636, 2.8215, 5.985], [0.0, 0.0, 0.0], [2.8215, 2.8215, 0.0], [0.0, 0.0, 3.99], [2.8215, 2.8215, 3.99], [2.8215, 0.0, 1.995], [0.0, 2.8215, 1.995], [2.8215, 0.0, 5.985], [0.0, 2.8215, 5.985]]}, "structure_after_relaxing_A": {"symbols": ["O", "O", "O", "O", "O", "O", "O", "O", "O", "O", "O", "O", "Ta", "Ta", "Ta", "Ta", "K", "K", "K", "K"], "cell": [[5.643, 0.0, 0.0], [0.0, 5.643, 0.0], [0.0, 0.0, 7.979833]], "positions": [[1.410542, 1.410984, 7.979311], [4.232042, 1.410516, 0.000522], [1.410958, 4.232484, 7.979311], [4.232458, 4.232016, 0.000522], [0.000791, -5.2e-05, 1.994958], [2.820709, 2.821448, 1.994958], [1.410542, 1.410984, 3.990439], [4.232042, 1.410516, 3.989395], [1.410958, 4.232484, 3.990439], [4.232458, 4.232016, 3.989395], [5.642209, 5.2e-05, 5.984875], [2.822291, 2.821552, 5.984875], [0.0, -0.0, 0.0], [2.8215, 2.8215, 0.0], [0.0, -0.0, 3.989917], [2.8215, 2.8215, 3.989917], [2.821659, -0.000217, 1.994958], [-0.000159, 2.821283, 1.994958], [2.821341, 0.000217, 5.984875], [0.000159, 2.821717, 5.984875]]}}, {"material": "Ba₀.₅Sr₀.₅Sn₀.₅Ti₀.₅O₃", "is_an_ordered_model_of_an_alloy": true, "strains_along_the_cell_vectors_in_the_plane_percent": [-0.72, -0.72], "principal_strains_in_the_plane_percent": [-0.72, -0.72], "strain_along_the_growth_percent": 0.58, "mean_bonds_A": {"Sn–O": 2.049, "Ti–O": 1.959}, "mean_B_O_B_angles_degrees": {"in the plane": 178.2, "across the plane": 180.0}, "electronic_permittivity_r2scan": 4.67, "share_of_exact_exchange": 0.214, "orbitals_of_the_edges_r2scan": {"valence": {"O 2p": 1.0}, "conduction": {"O 2p": 0.108, "Ti 3d": 0.846, "Ba 5s": 0.006, "Ba 6s": 0.04}}, "gap_eV": {"r²SCAN": 3.489, "HSE06": 4.764, "dielectric-dependent hybrid": 5.164, "that hybrid with spin–orbit coupling": 5.162}, "structure_before_relaxing_A": {"symbols": ["O", "O", "O", "O", "O", "O", "O", "O", "O", "O", "O", "O", "Sn", "Ti", "Ti", "Sn", "Ba", "Sr", "Ba", "Sr"], "cell": [[5.643, 0.0, 0.0], [0.0, 5.643, 0.0], [0.0, 0.0, 8.073994]], "positions": [[1.269675, 1.551825, -0.201835], [4.091175, 1.269675, 0.201835], [1.551825, 4.373325, -0.201835], [4.373325, 4.091175, 0.201835], [0.282171, 0.0, 2.018499], [2.539329, 2.8215, 2.018499], [1.269675, 1.551825, 4.238832], [4.091175, 1.269675, 3.835163], [1.551825, 4.373325, 4.238832], [4.373325, 4.091175, 3.835163], [-0.282171, 0.0, 6.055496], [3.103671, 2.8215, 6.055496], [0.0, 0.0, 0.0], [2.8215, 2.8215, 0.0], [0.0, 0.0, 4.036997], [2.8215, 2.8215, 4.036997], [2.8215, 0.0, 2.018499], [0.0, 2.8215, 2.018499], [2.8215, 0.0, 6.055496], [0.0, 2.8215, 6.055496]]}, "structure_after_relaxing_A": {"symbols": ["O", "O", "O", "O", "O", "O", "O", "O", "O", "O", "O", "O", "Sn", "Ti", "Ti", "Sn", "Ba", "Sr", "Ba", "Sr"], "cell": [[5.643, 0.0, 0.0], [0.0, 5.643, 0.0], [-1.3e-05, -1e-06, 8.085692]], "positions": [[1.421171, 1.465046, 8.085425], [4.222555, 1.465754, -0.000179], [1.420432, 4.177245, 8.085871], [4.221816, 4.177953, 0.000267], [3.9e-05, 0.000372, 2.065455], [2.821438, 2.821239, 1.97739], [1.355812, 1.400975, 4.043122], [4.286614, 1.400397, 4.043041], [1.356373, 4.242602, 4.04265], [4.287175, 4.242024, 4.042569], [5.642948, -0.000373, 6.020237], [2.821549, 2.82176, 6.108301], [0.0, 0.0, -0.0], [2.8215, 2.8215, -0.0], [-6e-06, -1e-06, 4.042846], [2.821494, 2.821499, 4.042846], [2.821492, -1.6e-05, 2.021422], [-3.7e-05, 2.821459, 2.021426], [2.821496, 1.5e-05, 6.064269], [2.4e-05, 2.82154, 6.064266]]}}], "superlattice": {"thicknesses_A": {"Ba₀.₅Sr₀.₅Sn₀.₅Ti₀.₅O₃": 22.2, "KTaO₃": 25.9}, "atoms_held": [1, 3, 6, 8, 11, 14, 17, 20, 23, 26, 29, 31, 34, 36, 39, 42, 45, 48, 51, 53, 56, 59, 63, 66, 70, 73, 76, 79, 82, 85, 89, 92, 95, 98, 102, 105, 108, 111, 115, 118], "structure_before_relaxing_A": {"symbols": ["O", "O", "O", "O", "O", "O", "O", "O", "O", "O", "O", "O", "O", "O", "O", "O", "O", "O", "O", "O", "O", "O", "O", "O", "O", "O", "O", "O", "O", "O", "O", "O", "O", "Sn", "Sn", "Sn", "Ti", "Ti", "Ti", "Ti", "Ti", "Sn", "Sn", "Sn", "Ba", "Ba", "Ba", "Sr", "Sr", "Sr", "Ba", "Ba", "Sr", "Sr", "Sr", "O", "O", "O", "O", "O", "O", "O", "O", "O", "O", "O", "O", "O", "O", "O", "O", "O", "O", "O", "O", "O", "O", "O", "O", "O", "O", "O", "O", "O", "O", "O", "O", "O", "O", "O", "O", "O", "O", "O", "Ta", "Ta", "Ta", "Ta", "Ta", "Ta", "Ta", "Ta", "Ta", "Ta", "Ta", "Ta", "Ta", "K", "K", "K", "K", "K", "K", "K", "K", "K", "K", "K", "K", "K"], "cell": [[5.643, 0.0, 0.0], [0.0, 5.643, 0.0], [-3.6e-05, -3e-06, 48.17011]], "positions": [[1.421148, 1.465044, 48.169843], [1.421171, 1.465046, 8.085425], [1.421158, 1.465045, 16.171117], [4.222542, 1.465753, 8.085513], [4.222529, 1.465752, 16.171205], [1.420445, 4.177246, 0.000179], [1.420432, 4.177245, 8.085871], [1.420419, 4.177244, 16.171563], [4.221803, 4.177952, 8.085959], [4.22179, 4.177951, 16.171651], [3.9e-05, 0.000372, 2.065455], [2.6e-05, 0.000371, 10.151147], [1.3e-05, 0.00037, 18.236839], [2.821438, 2.821239, 1.97739], [2.821425, 2.821238, 10.063082], [2.821412, 2.821237, 18.148774], [1.355812, 1.400975, 4.043122], [1.355799, 1.400974, 12.128814], [1.355786, 1.400973, 20.214506], [4.286614, 1.400397, 4.043041], [4.286601, 1.400396, 12.128733], [4.286588, 1.400395, 20.214425], [1.356373, 4.242602, 4.04265], [1.35636, 4.242601, 12.128342], [1.356347, 4.2426, 20.214034], [4.287175, 4.242024, 4.042569], [4.287162, 4.242023, 12.128261], [4.287149, 4.242022, 20.213953], [5.642948, 5.642627, 6.020237], [5.642935, 5.642626, 14.105929], [2.821549, 2.82176, 6.108301], [2.821536, 2.821759, 14.193993], [2.821523, 2.821758, 22.279685], [-0.0, 0.0, 0.0], [5.642987, -1e-06, 8.085692], [5.642974, 5.642998, 16.171384], [2.821487, 2.821499, 8.085692], [2.821474, 2.821498, 16.171384], [5.642994, 5.642999, 4.042846], [5.642981, 5.642998, 12.128538], [5.642968, 5.642997, 20.21423], [2.821494, 2.821499, 4.042846], [2.821481, 2.821498, 12.128538], [2.821468, 2.821497, 20.21423], [2.821492, 5.642984, 2.021422], [2.821479, 5.642983, 10.107114], [2.821466, 5.642982, 18.192806], [5.642963, 2.821459, 2.021426], [5.64295, 2.821458, 10.107118], [5.642937, 2.821457, 18.19281], [2.821496, 1.5e-05, 6.064269], [2.821483, 1.4e-05, 14.149961], [2.4e-05, 2.82154, 6.064266], [1.1e-05, 2.821539, 14.149958], [-2e-06, 2.821538, 22.23565], [1.410506, 1.410981, 24.230089], [1.410506, 1.410981, 32.209922], [1.410506, 1.410981, 40.189755], [4.232006, 1.410513, 24.231133], [4.232006, 1.410513, 32.210966], [4.232006, 1.410513, 40.190799], [4.232042, 1.410516, 0.000522], [1.410922, 4.232481, 24.230089], [1.410922, 4.232481, 32.209922], [1.410922, 4.232481, 40.189755], [4.232422, 4.232013, 24.231133], [4.232422, 4.232013, 32.210966], [4.232422, 4.232013, 40.190799], [4.232458, 4.232016, 0.000522], [0.000755, 5.642945, 26.225569], [0.000755, 5.642945, 34.205402], [0.000755, 5.642945, 42.185235], [2.820673, 2.821445, 26.225569], [2.820673, 2.821445, 34.205402], [2.820673, 2.821445, 42.185235], [1.410506, 1.410981, 28.22105], [1.410506, 1.410981, 36.200883], [1.410506, 1.410981, 44.180716], [4.232006, 1.410513, 28.220006], [4.232006, 1.410513, 36.199839], [4.232006, 1.410513, 44.179672], [1.410922, 4.232481, 28.22105], [1.410922, 4.232481, 36.200883], [1.410922, 4.232481, 44.180716], [4.232422, 4.232013, 28.220006], [4.232422, 4.232013, 36.199839], [4.232422, 4.232013, 44.179672], [5.642173, 4.9e-05, 22.235653], [5.642173, 4.9e-05, 30.215486], [5.642173, 4.9e-05, 38.195319], [5.642173, 4.9e-05, 46.175152], [2.822255, 2.821549, 30.215486], [2.822255, 2.821549, 38.195319], [2.822255, 2.821549, 46.175152], [5.642964, 5.642997, 24.230611], [5.642964, 5.642997, 32.210444], [5.642964, -3e-06, 40.190277], [2.821464, 2.821497, 24.230611], [2.821464, 2.821497, 32.210444], [2.821464, 2.821497, 40.190277], [2.8215, 2.8215, -0.0], [5.642964, 5.642997, 28.220528], [5.642964, 5.642997, 36.200361], [5.642964, -3e-06, 44.180194], [2.821464, 2.821497, 28.220528], [2.821464, 2.821497, 36.200361], [2.821464, 2.821497, 44.180194], [2.821623, 5.64278, 26.225569], [2.821623, 5.64278, 34.205402], [2.821623, 5.64278, 42.185235], [5.642805, 2.82128, 26.225569], [5.642805, 2.82128, 34.205402], [5.642805, 2.82128, 42.185235], [2.821305, 0.000214, 22.235653], [2.821305, 0.000214, 30.215486], [2.821305, 0.000214, 38.195319], [2.821305, 0.000214, 46.175152], [0.000123, 2.821714, 30.215486], [0.000123, 2.821714, 38.195319], [0.000123, 2.821714, 46.175152]]}, "structure_after_relaxing_A": {"symbols": ["O", "O", "O", "O", "O", "O", "O", "O", "O", "O", "O", "O", "O", "O", "O", "O", "O", "O", "O", "O", "O", "O", "O", "O", "O", "O", "O", "O", "O", "O", "O", "O", "O", "Sn", "Sn", "Sn", "Ti", "Ti", "Ti", "Ti", "Ti", "Sn", "Sn", "Sn", "Ba", "Ba", "Ba", "Sr", "Sr", "Sr", "Ba", "Ba", "Sr", "Sr", "Sr", "O", "O", "O", "O", "O", "O", "O", "O", "O", "O", "O", "O", "O", "O", "O", "O", "O", "O", "O", "O", "O", "O", "O", "O", "O", "O", "O", "O", "O", "O", "O", "O", "O", "O", "O", "O", "O", "O", "O", "Ta", "Ta", "Ta", "Ta", "Ta", "Ta", "Ta", "Ta", "Ta", "Ta", "Ta", "Ta", "Ta", "K", "K", "K", "K", "K", "K", "K", "K", "K", "K", "K", "K", "K"], "cell": [[5.643, 0.0, 0.0], [0.0, 5.643, 0.0], [-3.6e-05, -3e-06, 48.17011]], "positions": [[1.426293, 1.447864, 48.255235], [1.421171, 1.465046, 8.085425], [1.420883, 1.463662, 16.173813], [4.222542, 1.465753, 8.085513], [4.222697, 1.464428, 16.173802], [1.42559, 4.194426, 0.085571], [1.420432, 4.177245, 8.085871], [1.420144, 4.178627, 16.174259], [4.221803, 4.177952, 8.085959], [4.221958, 4.179275, 16.174248], [0.000174, 0.000372, 2.085224], [2.6e-05, 0.000371, 10.151147], [-0.000268, 0.00037, 18.239326], [2.822274, 2.821239, 2.012426], [2.821425, 2.821238, 10.063082], [2.821355, 2.821237, 18.148676], [1.355304, 1.403954, 4.061555], [1.355799, 1.400974, 12.128814], [1.337141, 1.413652, 20.2096], [4.287337, 1.403395, 4.061166], [4.286601, 1.400396, 12.128733], [4.304857, 1.413098, 20.209744], [1.355865, 4.239623, 4.061083], [1.35636, 4.242601, 12.128342], [1.337702, 4.229921, 20.209128], [4.287898, 4.239026, 4.060694], [4.287162, 4.242023, 12.128261], [4.305418, 4.229319, 20.209272], [5.643037, 5.642627, 6.028054], [5.642935, 5.642626, 14.105929], [2.821975, 2.82176, 6.121251], [2.821536, 2.821759, 14.193993], [2.821205, 2.821758, 22.277237], [-0.00015, 0.0, -0.00881], [5.642987, 5.642999, 8.085692], [5.642863, 5.642998, 16.168824], [2.821487, 2.821499, 8.085692], [2.8214, 2.821498, 16.176532], [5.642847, 5.642999, 4.047169], [5.642981, 5.642998, 12.128538], [5.642776, 5.642997, 20.186359], [2.82141, 2.821499, 4.069354], [2.821481, 2.821498, 12.128538], [2.821272, 2.821497, 20.216375], [2.821873, 5.642984, 2.065179], [2.821479, 5.642983, 10.107114], [2.821381, 5.642982, 18.218272], [5.642463, 2.821459, 2.076465], [5.64295, 2.821458, 10.107118], [5.642902, 2.821457, 18.194153], [2.821328, 1.5e-05, 6.07678], [2.821483, 1.4e-05, 14.149961], [-0.000161, 2.82154, 6.080822], [1.1e-05, 2.821539, 14.149958], [-0.000354, 2.821538, 22.100148], [1.392255, 1.4297, 24.201273], [1.410506, 1.410981, 32.209922], [1.411858, 1.412218, 40.184564], [4.249597, 1.429158, 24.201267], [4.232006, 1.410513, 32.210966], [4.230868, 1.411776, 40.184903], [4.218208, 1.448546, 0.085635], [1.392671, 4.213762, 24.201273], [1.410922, 4.232481, 32.209922], [1.412274, 4.231244, 40.184564], [4.250013, 4.213368, 24.201267], [4.232422, 4.232013, 32.210966], [4.231284, 4.23075, 40.184903], [4.218624, 4.193986, 0.085635], [-0.000318, 5.642945, 26.223447], [0.000755, 5.642945, 34.205402], [0.000141, 5.642945, 42.172125], [2.821077, 2.821445, 26.218145], [2.820673, 2.821445, 34.205402], [2.8219, 2.821445, 42.173638], [1.412235, 1.412093, 28.21612], [1.410506, 1.410981, 36.200883], [1.415495, 1.414864, 44.162979], [4.229807, 1.411591, 28.215868], [4.232006, 1.410513, 36.199839], [4.228155, 1.41446, 44.16312], [1.412651, 4.231369, 28.21612], [1.410922, 4.232481, 36.200883], [1.415911, 4.228598, 44.162979], [4.230223, 4.230935, 28.215868], [4.232422, 4.232013, 36.199839], [4.228571, 4.228066, 44.16312], [5.642879, 4.9e-05, 22.25551], [5.642477, 4.9e-05, 30.213646], [5.642173, 4.9e-05, 38.195319], [5.643577, 4.9e-05, 46.121795], [2.821737, 2.821549, 30.213131], [2.822255, 2.821549, 38.195319], [2.821996, 2.821549, 46.173149], [5.642681, 5.642997, 24.187562], [5.642964, 5.642997, 32.210444], [5.643023, 5.642997, 40.19473], [2.821157, 2.821497, 24.235314], [2.821464, 2.821497, 32.210444], [2.821697, 2.821497, 40.174877], [2.821427, 2.8215, -0.045987], [5.642702, 5.642997, 28.205191], [5.642964, 5.642997, 36.200361], [5.642214, 5.642997, 44.18658], [2.82126, 2.821497, 28.228346], [2.821464, 2.821497, 36.200361], [2.820768, 2.821497, 44.13945], [2.821243, 5.64278, 26.221313], [2.821623, 5.64278, 34.205402], [2.821528, 5.64278, 42.17197], [5.642748, 2.82128, 26.233661], [5.642805, 2.82128, 34.205402], [5.642814, 2.82128, 42.172332], [2.821166, 0.000214, 22.156737], [2.821344, 0.000214, 30.214744], [2.821305, 0.000214, 38.195319], [2.821458, 0.000214, 46.157132], [-0.000152, 2.821714, 30.215049], [0.000123, 2.821714, 38.195319], [-0.000511, 2.821714, 46.162818]]}}, "run_times": ["r²SCAN relaxation of a strained layer in the DFT code, 4 runs (20 atoms): 20 to 96 s each on 16 vCPUs (AMD EPYC, Intel Xeon).", "r²SCAN bands and permittivity of a strained layer in the DFT code, 2 runs (20 atoms): 50 to 77 s each on 16 vCPUs (AMD EPYC).", "r²SCAN, HSE06, dielectric-dependent hybrid and spin–orbit levels of a strained layer in the DFT code, 2 runs (20 atoms): 105 to 159 s each on 16 vCPUs (AMD EPYC).", "r²SCAN relaxation of the superlattice (120 atoms): 338 s on 16 vCPUs (AMD EPYC)."]}